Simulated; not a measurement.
{"material": "amorphous Hf₄₈Ti₁₉Ta₁₈Si₁₅ oxide", "family": "amorphous high-κ oxides", "design": {"base": "Hf", "second": "Si", "second_percent": 15, "third": "Ti", "third_percent": 19, "fourth": "Ta", "fourth_percent": 18, "nitrogen": 0}, "nominal_atomic_percent": {"Hf": 15.53, "O": 67.64, "Si": 4.85, "Ta": 5.83, "Ti": 6.15}, "method": "One cell of this glass, which learned potentials quenched from the melt and DFT then relaxed. One cell's values scatter about the glass's. Springs kept the hot anions from pairing. So fast a quench leaves more disorder than a real glass has, and the composition may really crystallise or unmix. VASP then calculated the cells in r²SCAN+rVV10 at one k-point, without spin. A cell counts as relaxed if no force is over 0.15 eV/Å. A learned potential proposes how the ions follow a strain or a field, and directions in which it slides are pinned. That can leave one cell's modulus a fifth too high. The moduli are Voigt's averages, an upper bound. Neighbours are counted within 1.32 times the cation's usual distance to its three nearest anions, and their means are over the cations. The mean bond length averages each kind of bond's median. The formation energy is from the elements' crystals and molecules, whose runs had their own cutoff and k-meshes, with no correction. The electrons' responses are plain r²SCAN's. The spectrum is of independent electrons on a finer mesh, with the empty bands raised by HSE06's shift. Tauc's line is fitted where α is 30,000 to 200,000 per cm, and no gap is given where it ends well below the cells' lowest transitions. The index is at 633 nm, from ε∞ in a finite field, with that spectrum's dispersion.", "check_against_measurements": {"summary": "Against measurements on dense films and bulk glasses of oxides and oxynitrides, this method's mean error, and its root-mean-square error in a change, were: density 1% low and 5% (45 cases); Young's modulus 18% low and 21% (29 cases); index 1% high and 3% (34 cases); dielectric constant κ 3% low and 37% (76 cases); Tauc gap 13% low and 23% (31 cases, and 1 with no value). Over amorphous materials of all sorts, they were 1% high and 2% for 50 bond lengths, and 1% high and 13% for 53 coordination numbers. No formation energy or thermal conductivity was compared.", "properties": {"density": {"bar": "met", "least_change_taken_as_resolved": "12%"}, "Young's modulus": {"bar": "missed, with an error in a change of 21% (23% among films), against a bar of 11% and 64% for predicting no change", "least_change_taken_as_resolved": "26%"}, "refractive index": {"bar": "missed, with an error in a change of 4.1% among films, against a bar of 3.5% and 19% for predicting no change", "least_change_taken_as_resolved": "7%"}, "dielectric constant κ": {"bar": "missed, with an error in a change of 37% (45% among films), against a bar of 15% and 90% for predicting no change", "least_change_taken_as_resolved": "57%"}, "Tauc gap": {"bar": "missed, with an error in a change of 23%, against a bar of 9% and 39% for predicting no change", "least_change_taken_as_resolved": "26%"}, "mean bond length": {"bar": "missed, with an error in a change of 2.7% among films, against a bar of 2% and 22% for predicting no change", "least_change_taken_as_resolved": "4%"}, "mean coordination number": {"bar": "missed, with an error in a change of 13% (15% among films), against a bar of 10% and 69% for predicting no change", "least_change_taken_as_resolved": "17%"}}}, "atoms_in_the_cell": {"Hf": 16, "O": 69, "Si": 5, "Ta": 6, "Ti": 6}, "density_g_per_cm3": 7.472, "youngs_modulus_gpa": 122.33, "mean_coordination": 5.848, "mean_bond_length_angstrom": 2.009, "formation_energy_ev_per_atom": -3.386, "static_dielectric_constant": 19.506, "refractive_index": 2.111, "tauc_gap_ev": 4.541, "bulk_modulus_gpa": 101.886, "shear_modulus_gpa": 47.054, "electronic_dielectric_constant": 4.3, "hse06_gap_between_levels_at_gamma_ev": 4.345, "failures": [], "structure_from_the_learned_potential": {"cubic_cell_side_angstrom": 10.732, "positions_angstrom": {"Hf": [[9.121, 6.015, 10.582], [0.889, 4.388, 4.901], [4.3, 8.464, 2.459], [1.697, 6.692, 2.08], [6.754, 7.169, 5.245], [10.564, 3.19, 7.896], [0.894, 9.997, 3.042], [9.25, 0.249, 8.537], [4.443, 5.776, 8.066], [1.745, 0.657, 5.954], [3.401, 2.071, 9.381], [9.034, 9.966, 5.256], [4.247, 9.233, 7.488], [2.299, 2.3, 2.519], [4.402, 5.08, 0.984], [9.379, 7.572, 7.229]], "O": [[5.524, 10.489, 6.537], [2.402, 8.61, 3.235], [5.236, 10.167, 3.181], [0.178, 10.655, 4.907], [5.548, 7.253, 1.405], [7.252, 3.252, 9.846], [4.741, 6.283, 10.012], [4.789, 2.305, 5.301], [2.336, 5.661, 9.014], [6.152, 8.547, 9.816], [7.19, 9.904, 1.258], [2.252, 2.863, 5.432], [3.899, 3.454, 2.88], [4.376, 9.793, 0.833], [9.006, 7.816, 0.829], [4.939, 7.718, 4.422], [8.832, 7.091, 8.976], [3.834, 3.895, 7.503], [0.302, 1.163, 2.044], [4.425, 0.002, 9.25], [3.718, 6.315, 2.737], [7.72, 8.626, 6.168], [2.426, 4.894, 1.098], [7.138, 5.991, 10.636], [0.489, 3.093, 0.666], [0.545, 7.235, 7.651], [0.773, 3.456, 3.162], [4.347, 3.563, 10.355], [8.456, 1.698, 1.582], [5.235, 7.43, 7.097], [8.097, 7.469, 3.747], [1.847, 0.287, 9.494], [9.814, 9.545, 7.336], [9.891, 10.411, 10.501], [10.331, 4.712, 9.354], [10.015, 1.889, 9.461], [9.493, 9.849, 2.953], [7.015, 3.023, 5.315], [1.349, 9.998, 0.976], [2.746, 7.853, 0.806], [10.092, 3.36, 5.788], [1.781, 6.017, 4.19], [3.255, 1.512, 7.289], [2.728, 9.734, 6.388], [1.639, 3.004, 9.16], [2.908, 6.469, 6.638], [8.856, 3.428, 3.605], [10.098, 8.113, 5.21], [0.026, 7.602, 2.806], [8.318, 0.754, 6.688], [6.217, 4.897, 7.968], [2.286, 0.718, 3.75], [6.809, 5.198, 4.316], [6.215, 2.218, 7.729], [2.637, 1.646, 0.631], [0.327, 5.995, 0.667], [6.018, 1.313, 0.613], [3.104, 8.461, 8.96], [0.961, 4.757, 6.97], [4.384, 4.908, 5.033], [9.912, 5.591, 4.383], [8.234, 6.025, 6.255], [6.068, 4.307, 1.902], [8.766, 4.139, 1.076], [6.299, 2.164, 2.963], [7.418, 0.288, 4.43], [0.339, 1.32, 7.234], [8.459, 3.616, 7.503], [7.406, 0.088, 9.229]], "Si": [[1.626, 6.108, 7.614], [6.055, 7.157, 10.603], [7.012, 3.55, 8.275], [9.689, 7.181, 3.95], [3.623, 2.809, 6.353]], "Ta": [[8.461, 4.29, 5.321], [7.095, 2.895, 0.955], [6.549, 1.2, 6.122], [0.64, 1.14, 0.064], [2.857, 9.531, 10.473], [5.597, 3.705, 3.883]], "Ti": [[6.616, 0.338, 2.686], [3.556, 6.428, 4.698], [8.987, 9.488, 1.193], [9.782, 2.971, 2.135], [6.056, 10.4, 10.307], [1.182, 4.598, 10.365]]}}, "structure_relaxed_by_dft": {"cubic_cell_side_angstrom": 10.674, "positions_angstrom": {"Hf": [[9.08, 5.951, 10.551], [0.884, 4.404, 4.882], [4.292, 8.439, 2.439], [1.688, 6.679, 2.083], [6.695, 7.112, 5.294], [10.53, 3.198, 7.857], [0.884, 9.965, 3.004], [9.236, 0.283, 8.438], [4.427, 5.721, 8.022], [1.694, 0.664, 5.884], [3.441, 2.062, 9.308], [8.949, 9.869, 5.204], [4.178, 9.157, 7.381], [2.255, 2.349, 2.409], [4.407, 5.112, 0.99], [9.339, 7.539, 7.227]], "O": [[5.48, 10.4, 6.497], [2.39, 8.578, 3.19], [5.13, 10.178, 3.166], [0.148, 10.564, 4.87], [5.529, 7.21, 1.389], [7.24, 3.233, 9.796], [4.735, 6.273, 9.931], [4.734, 2.275, 5.264], [2.348, 5.604, 8.994], [6.18, 8.494, 9.741], [7.121, 9.849, 1.245], [2.2, 2.873, 5.458], [3.856, 3.457, 2.895], [4.383, 9.727, 0.795], [8.93, 7.767, 0.818], [4.925, 7.724, 4.397], [8.736, 6.993, 8.943], [3.81, 3.817, 7.518], [0.291, 1.146, 1.996], [4.388, 10.651, 9.165], [3.718, 6.302, 2.752], [7.674, 8.572, 6.205], [2.427, 4.871, 1.145], [7.088, 5.886, 10.618], [0.607, 3.06, 0.721], [0.559, 7.273, 7.76], [0.741, 3.446, 3.167], [4.339, 3.582, 10.311], [8.391, 1.651, 1.557], [5.234, 7.354, 7.013], [8.032, 7.531, 3.78], [1.822, 0.244, 9.375], [9.783, 9.495, 7.284], [9.854, 10.346, 10.392], [10.298, 4.666, 9.343], [9.967, 1.917, 9.437], [9.429, 9.807, 2.896], [6.939, 3.024, 5.303], [1.35, 9.929, 0.944], [2.765, 7.788, 0.787], [10.068, 3.341, 5.758], [1.777, 6.027, 4.177], [3.217, 1.447, 7.243], [2.673, 9.661, 6.268], [1.648, 2.965, 9.117], [2.886, 6.473, 6.635], [8.797, 3.322, 3.609], [10.063, 8.025, 5.215], [0.01, 7.575, 2.788], [8.264, 0.743, 6.613], [6.198, 4.859, 7.894], [2.225, 0.786, 3.701], [6.803, 5.195, 4.291], [6.143, 2.181, 7.694], [2.678, 1.58, 0.571], [0.346, 5.971, 0.668], [5.958, 1.318, 0.589], [3.103, 8.363, 8.879], [0.914, 4.816, 6.945], [4.387, 4.927, 5.069], [9.82, 5.539, 4.306], [8.225, 5.981, 6.252], [6.035, 4.311, 1.931], [8.752, 4.099, 1.099], [6.263, 2.166, 2.95], [7.336, 0.261, 4.392], [0.282, 1.305, 7.201], [8.424, 3.555, 7.459], [7.385, 0.118, 9.162]], "Si": [[1.615, 6.132, 7.631], [6.064, 7.109, 10.532], [6.97, 3.501, 8.229], [9.612, 7.149, 3.926], [3.589, 2.762, 6.336]], "Ta": [[8.421, 4.254, 5.317], [7.052, 2.889, 0.961], [6.49, 1.176, 6.057], [0.659, 1.118, 0.003], [2.862, 9.465, 10.378], [5.559, 3.713, 3.878]], "Ti": [[6.544, 0.344, 2.654], [3.545, 6.445, 4.698], [8.927, 9.453, 1.145], [9.738, 2.902, 2.152], [6.042, 10.342, 10.221], [1.223, 4.57, 10.334]]}}, "run_times": ["melt and quench on the learned potential PET-MAD-S 1.6 (with VASP's single points, to correct its pressure), 6 runs (99 to 102 atoms): 5,810 to 8,485 s each on 4 vCPUs (AMD EPYC).", "r²SCAN+rVV10 relaxation in VASP, 6 runs (99 to 102 atoms): 417 to 1,725 s each on 16 vCPUs (AMD EPYC, Intel Xeon).", "r²SCAN response to a field in VASP, 4 runs (99 to 102 atoms): 1,470 to 3,064 s each on 16 vCPUs (AMD EPYC, Intel Xeon).", "r²SCAN+rVV10 force constants in VASP, 4 runs (99 to 102 atoms): 633 to 1,014 s each on 16 vCPUs (Intel Xeon).", "r²SCAN+rVV10 elastic constants in VASP, 6 runs (99 to 102 atoms): 1,276 to 3,030 s each on 16 vCPUs (AMD EPYC, Intel Xeon).", "HSE06 levels in VASP, 4 runs (99 to 102 atoms): 196 to 239 s each on 16 vCPUs (AMD EPYC, Intel Xeon).", "r²SCAN optical spectrum in VASP, 4 runs (99 to 102 atoms): 761 to 959 s each on 16 vCPUs (AMD EPYC).", "r²SCAN response to a field in VASP (again, by damped steps, as the Born charges had missed their sum rule) (102 atoms): 4,644 s on 16 vCPUs (AMD EPYC)."]}